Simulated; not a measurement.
{"formula": "Na3SbS4", "space_group": "I-43m", "property": "Seebeck coefficient against doping and temperature", "of": {"carriers": "holes"}, "method": {"name": "Boltzmann equation at a constant relaxation time, on HSE06's bands with spin–orbit coupling, as our own script fitted them to its levels and r²SCAN's", "program": "The DFT code and BoltzTraP2 26.3.1", "known_error": "In our only tests with gaps over 1 eV in r²SCAN, on three oxides and TiCoSb, whose gaps reach 2.2 eV, it fell short of all 14 measured coefficients, typically by a third."}, "notes": ["BoltzTraP2 interpolated the bands from 45 k-points that symmetry leaves distinct, and misses further points near the edges by about 1 meV.", "Each mass is that of one parabolic band with as many holes and the same conductivity or Seebeck coefficient.", "While one sign of carrier conducts, the coefficient depends on how the relaxation time changes with energy, and not on its length. The second set of values has scattering in proportion to the density of states, which in doped crystals missed measurements by more, nearly always falling short, and sometimes had the wrong sign.", "Doping only moves the Fermi level in the static crystal's bands, which is crude at 10²¹ per cm³. Phonon drag and polarons are left out, and whether the crystal can be so doped or so heated isn't calculated.", "The remaining notes are on the crystal's structure and ground state.", "The gap in r²SCAN is typically 20 to 30% too narrow, by our tests."], "caution": "Some of these results are doubtful; see the notes after them.", "structure": {"cell": {"a": 7.177}, "sites": [["Na", "6b", 0, 0.5, 0.5], ["Sb", "2a", 0, 0, 0], ["S", "8c", 0.1887, 0.1887, 0.1887]], "relaxed_in": "r²SCAN", "starting_structure": "a calculated one from the Materials Project"}, "values": {"net_doping_per_cm3": [1e+18, 1e+19, 1e+20, 1e+21], "seebeck_coefficient_microvolt_per_K": {"300 K": [611, 414, 227, 83], "600 K": [714, 516, 321, 144], "900 K": [771, 572, 375, 188]}, "seebeck_coefficient_with_scattering_by_density_of_states_microvolt_per_K": {"300 K": [535, 339, 162, 51], "600 K": [646, 448, 256, 93], "900 K": [704, 505, 309, 127]}, "conductivity_over_relaxation_time_1e18_per_ohm_m_s": {"300 K": [0.019, 0.19, 1.9, 18], "600 K": [0.018, 0.18, 1.7, 17], "900 K": [0.016, 0.16, 1.6, 15]}, "fermi_level_below_the_valence_band_top_eV": {"300 K": [-0.11, -0.05, 0.01, 0.13], "600 K": [-0.29, -0.17, -0.05, 0.11], "900 K": [-0.5, -0.32, -0.14, 0.07]}, "conductivity_mass_in_electron_masses": {"300 K": [1.5, 1.5, 1.5, 1.6], "600 K": [1.6, 1.6, 1.6, 1.7], "900 K": [1.8, 1.8, 1.8, 1.9]}, "seebeck_mass_in_electron_masses": {"300 K": [2.5, 2.5, 2.6, 2.9], "600 K": [2.8, 2.8, 2.8, 2.9], "900 K": [2.9, 2.9, 2.9, 2.9]}, "highest_power_factor_over_relaxation_time_1e10_W_per_m_K2_s": {"300 K": 13, "600 K": 34, "900 K": 53}, "doping_at_that_power_factor_per_cm3": {"300 K": 5e+20, "600 K": 1e+21, "900 K": 1e+21}, "seebeck_coefficient_at_that_power_factor_microvolt_per_K": {"300 K": 120, "600 K": 144, "900 K": 188}, "gap_of_these_bands_eV": 3.1}, "ground_state": {"method": "r²SCAN", "program": "dft", "energy_above_hull_meV_per_atom": 5, "magnetic_order": "none"}, "notes_on_the_results": {"notes": ["The bands are r²SCAN's, corrected by a fit to HSE06's own levels at 39 k-points. Near the edges the fit misses a point that is left out of it by about 1 meV, on average.", "The bands have a gap of 3.10 eV, against a gap of 2.42 eV in r²SCAN with spin–orbit coupling.", "Within 0.3 eV of their top, the valence bands have maxima at H (one valley, shared by 2 bands) and at H (one valley, 0.05 eV lower). Valleys with a barrier of under 15 meV between them count as one.", "The highest power factor is sought among the dopings of 10¹⁷ to 10²¹ per cm³ that give the coefficient the carriers' own sign, and leave the Fermi level within 0.5 eV of the gap. At 600 and 900 K it is still rising at one of those limits.", "The remaining notes are on the crystal's structure and ground state.", "The crystal lies 5 meV per atom above another structure of this formula, a measured one (COD 4518779) in space group P-42_1c."]}, "run_times": {"this_property": ["r²SCAN+SOC single point with band energies, 4 runs (8 atoms, 4×4×4 k-mesh): from 14 s (bands at 4 k-points) to 21 s (bands at 16 k-points) on 4 vCPUs (Intel Xeon), summing to 68 s.", "r²SCAN+SOC single point with band energies (8 atoms, 4×4×4 k-mesh, bands at 45 k-points): 12 s on 16 vCPUs (Intel Xeon).", "Gaussian-process model of a hybrid's correction to the bands, 3 runs: 1 to 2 s each on 4 vCPUs (AMD EPYC), summing to 4 s.", "HSE06+SOC single point with band energies, 2 runs (8 atoms, 3×3×3 k-mesh, light settings): 82 s (bands at 7 k-points) and 3.8 min (bands at 28 k-points) on 16 vCPUs (Intel Xeon).", "BoltzTraP2, band interpolation and Boltzmann transport (8 atoms, 12 bands, 45 irreducible k-points): 7 s on 4 vCPUs (AMD EPYC).", "BoltzTraP2, band interpolation and search for valleys (8 atoms, 12 bands, 45 irreducible k-points): 3 s on 4 vCPUs (AMD EPYC).", "Together these used 92 vCPU-minutes."]}}